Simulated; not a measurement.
{"formula": "CsNaNpF6", "space_group": "P-31c", "property": "band gap", "method": {"name": "HSE06, without phonons or spin–orbit coupling", "program": "dft", "known_error": "We have no test on such magnets, and in our tests on four magnetic dioxides of actinides HSE06 missed the measured gap by 0.3 eV on average."}, "notes": ["Spin–orbit coupling, which is left out, splits a partly filled f shell, and may change this gap markedly.", "The remaining notes are on the crystal's structure and ground state.", "A partly filled 5f shell has several states in r²SCAN, and a calculation can end in one that is up to 0.1 eV per atom above the lowest, with another gap and another ranking of the magnetic orders.", "The ground state's moments on neptunium are the spins alone, without the orbital moments that spin–orbit coupling brings. The real moments on neptunium, and their order, may be quite different, or they may vanish.", "r²SCAN puts the filled 5f levels of neptunium too high and the empty ones too low, so the real gap may be much wider than r²SCAN's, as it was by 1.5 to 2 eV in our tests of three dioxides.", "r²SCAN can choose the wrong magnetic order, or give one to a crystal that really has none."], "caution": "Some of these results are doubtful; see the notes after them.", "structure": {"cell": {"a": 6.062, "c": 12.647}, "sites": [["Cs", "2b", 0, 0, 0], ["Na", "2c", "1/3", "2/3", 0.25], ["Np", "2d", "2/3", "1/3", 0.25], ["F", "12i", 0.0172, 0.3878, 0.6556]], "relaxed_in": "r²SCAN", "starting_structure": "a calculated one from the Alexandria database"}, "values": {"band_gap_eV": 4.23, "gap_type": "direct", "valence_top_at": "M", "conduction_bottom_at": "M", "least_direct_gap_eV": 4.23, "band_gap_with_spin_orbit_eV": null}, "ground_state": {"method": "r²SCAN", "program": "dft", "energy_above_hull_meV_per_atom": 46, "band_gap_eV": 2.06, "band_gap_with_spin_orbit_eV": 1.95, "magnetic_order": "ferromagnetic", "kind_of_order_is_decided_in_this_method": false}, "notes_on_the_results": {"notes": ["Both edges belong to the majority spin.", "The conduction bands are as low at Γ, to within 0.01 eV.", "HSE06's state is the lower of two that were found with the d or f orbitals filled differently, by 16 meV per atom.", "HSE06 with spin–orbit coupling isn't set up here for magnets. The change that the coupling makes in r²SCAN would leave a gap of 4.12 eV, but what it does to this partly filled shell there needn't hold in HSE06.", "The remaining notes are on the crystal's structure and ground state.", "The magnetic order is undecided, since the lowest states are too close to rank with confidence."]}, "run_times": {"this_property": ["HSE06 single point with band energies, with its SCF unconverged (18 atoms, 24 k-points, bands at 4 k-points, spin-polarised): 43 s on 16 vCPUs (AMD EPYC).", "HSE06 single point with band energies, 2 runs (18 atoms, 24 k-points, bands at 4 k-points, spin-polarised): 6.5 to 7.0 min each on 16 vCPUs.", "PBEsol+U single point, 2 runs (18 atoms, 9 k-points, spin-polarised): 17 to 30 s each on 4 vCPUs (Intel Xeon).", "PBEsol+U search for the lowest filling of the orbitals (18 atoms, 9 k-points, spin-polarised, light settings): 3.0 min on 4 vCPUs (Intel Xeon).", "Together these used 4.0 vCPU-hours."]}}